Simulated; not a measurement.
{"formula": "K2Na3P3O10", "space_group": "C2/c", "property": "lattice thermal conductivity", "of": {"temperature_K": 300}, "method": {"name": "the phonons' Boltzmann equation with three-phonon, four-phonon and isotope scattering, and wave-like tunnelling between branches, on forces from r²SCAN", "program": "The DFT code, phono3py 4.13 and FourPhonon 1.3, with our own scripts for the force constants", "known_error": "Our test against measurement left out runs that failed such a check."}, "notes": ["An element's sites are numbered in the order in which the structure lists them.", "Wavevectors q are in the reciprocal axes of the conventional cell.", "The remaining notes are on the crystal's structure and ground state.", "The gap in r²SCAN is typically 20 to 30% too narrow, by our tests."], "caution": "Some of these results are doubtful; see the notes after them.", "structure": {"cell": {"a": 9.813, "b": 5.587, "c": 18.608, "beta": 96.16}, "sites": [["K", "8f", 0.0946, 0.2235, 0.5774], ["Na", "4c", 0.25, 0.25, 0], ["Na", "8f", 0.2193, 0.1885, 0.8297], ["P", "4e", 0, 0.4044, 0.25], ["P", "8f", 0.0677, 0.2743, 0.399], ["O", "8f", 0.0457, 0.211, 0.3116], ["O", "8f", 0.0749, 0.2817, 0.0768], ["O", "8f", 0.1218, 0.4562, 0.7308], ["O", "8f", 0.1429, 0.4888, 0.9054], ["O", "8f", 0.1516, 0.062, 0.4288]], "relaxed_in": "r²SCAN", "starting_structure": "a measured one from the Crystallography Open Database"}, "values": {"conductivity_W_per_m_K": null}, "ground_state": {"method": "r²SCAN", "program": "dft", "energy_above_hull_meV_per_atom": 0, "magnetic_order": "none"}, "notes_on_the_results": {"notes": ["The conductivity isn't settled, since the mesh of phonons is too coarse for it.", "The solution itself came to 0.98 W/(m K), as a mean over directions. That and the figures below may be far off, and count as no values. The force constants were fitted to the forces in 70 randomly displaced supercells, with Born charges found by perturbation theory with r²SCAN.", "By direction, the solution came to 0.96 W/(m K) along a, 1.02 along b and 0.97 along c.", "The heat capacity is 2.09 MJ/(m³ K). In displacements as large as classical thermal motion's, the cubic forces are 15% of the harmonic ones. The strongest bonds set that figure, which says little of a loosely held atom. Over all the modes, most of which carry little heat, the phonons' widths are on average 5.6% of their frequencies, and would be 3.3% without four-phonon scattering. Four-phonon collisions make 24% of the scattering of those that carry the heat.", "Half of the heat is carried by phonons below 57 cm⁻¹, and nine tenths below 237, in a spectrum that reaches 1237 and whose widest gap runs from 751 to 862. Half is carried by free paths of over 4.9 nm, in modes that hold 1.0% of the heat capacity. Half is carried by phonons that are faster than 2.7 km/s, and half by those that live longer than 1.8 ps. These medians follow whichever modes still carry the heat, so more scattering can raise them.", "By frequency, in steps of 100 cm⁻¹ from zero, the shares of the heat are 75, 13, 4, 0, 1 and 3%, with 3% above 600. By branch, counted from the lowest at each wavevector, the first 6 carry 16, 22, 7, 8, 8 and 3%, and the other 102 together 36%.", "These are the 8 modes with the largest shares of the heat on this mesh of 126 wavevectors, each with its number of equivalent wavevectors, its frequency, speed and lifetime, and their joint share: branch 2 at q = (0, 1/7, 1/3), ×4, 37 cm⁻¹, 3.6 km/s, 6.0 ps, 4.8%; branch 5 at q = (0, 0, 1/3), ×2, 36 cm⁻¹, 5.3 km/s, 5.1 ps, 3.4%; branch 3 at q = (0, 1/7, 0), ×2, 45 cm⁻¹, 4.3 km/s, 4.5 ps, 3.2%; branch 1 at q = (0, 1/7, 1/3), ×4, 32 cm⁻¹, 3.1 km/s, 4.3 ps, 2.6%; branch 2 at q = (0, 1/7, 0), ×2, 28 cm⁻¹, 3.2 km/s, 6.2 ps, 2.5%; branch 2 at q = (0, 0, 1/3), ×2, 16 cm⁻¹, 2.9 km/s, 11 ps, 2.2%; branch 2 at q = (1/3, 1/7, 0), ×4, 47 cm⁻¹, 3.0 km/s, 3.0 ps, 2.1%; branch 5 at q = (0, 1/7, 1/3), ×4, 53 cm⁻¹, 3.6 km/s, 2.5 ps, 2.0%. The modes nearest Γ also stand for the longer waves that the mesh misses, so their shares, and those of the lowest frequencies, depend on the mesh. The four-phonon rates are sampled at random, so the lifetime and share of a mode that is scattered mostly that way can be far off.", "It would be 27% higher without four-phonon scattering, the same with one isotope of each element, and the same by relaxation times, which treat every collision as resisting the flow. Tunnelling between modes gives 37% of it, or 0.36 W/(m K), which is left out of the shares of the heat above. Our own correction for the longest sound waves, which phono3py's mesh samples poorly, gives 9% of the conductivity. In grains of 100 nm, whose walls scatter every phonon, it is 0.93 W/(m K), or 95% as much. That includes 0.36 W/(m K) of tunnelling, which was calculated again with the walls' scattering added to the modes' widths. Of the heat in those grains, tunnelling aside, half is carried below 60 cm⁻¹ and nine tenths below 245, and the lowest three branches carry 43%. With tunnelling, the conductivity within such a grain is 0.92 W/(m K) along a, 0.97 along b and 0.91 along c. Tunnelling isn't calculated again for the mean values without four-phonon scattering and with one isotope of each element, but is held at 0.36 W/(m K).", "By the fitted force constants, the lowest optical mode at Γ is 37 cm⁻¹, moving the atoms mostly along b, with 39% of its kinetic energy on O (14% on O5 and 10% on O4), 25% on K, 18% on Na (11% on Na2) and 18% on P (17% on P2); and the lowest mode of the waves that double the cell, at q = (0, 0, 1/2), is 23 cm⁻¹, moving the atoms mostly along b, with 40% of its kinetic energy on O, 22% on P (16% on P2), 21% on K and 17% on Na (11% on Na2). Under 40 cm⁻¹ the fit can be off by tens of cm⁻¹, and can hide a weak instability. A mode can be low because its atoms are heavy, so these shares needn't show which atom is held most loosely.", "At 300 K its phonons are strongly damped. Heat then also shifts their frequencies, which is left out, and can change the value by a third or more. The widths and the four-phonon share may be too high, and the conductivity too low, since the crystal has stiff bonds, with phonons up to 1237 cm⁻¹, and where such bonds swing, as in a molecular ion, this method can overstate four-phonon scattering.", "A separate calculation of its harmonic spectrum, by frozen waves, found no imaginary mode at its own wavevectors."]}, "run_times": {"this_property": ["Drawing of randomly displaced supercells: 6 s on 4 vCPUs (Intel Xeon).", "r²SCAN single point, 74 runs: from 7 s (108 atoms, 4 k-points) to 38 s (180 atoms, 4 k-points) on 16 vCPUs, summing to 24 min.", "r²SCAN DFPT permittivity and Born charges with their ground state (36 atoms, 24 k-points, further k-points of its own for the field's response): 33 s on 16 vCPUs (AMD EPYC).", "phono3py and FourPhonon, phonon Boltzmann transport with three-phonon scattering and randomly sampled four-phonon processes, after a fit of force constants to given forces (36 atoms, 126 three-phonon q-points): 18 min on 16 vCPUs (AMD EPYC).", "Together these used 11 vCPU-hours."]}}